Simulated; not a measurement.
{"material": "amorphous Sc₀.₅Si₀.₅O₁.₀₇N₀.₄₆ on 4H-SiC", "family": "amorphous insulators on GaN and silicon carbide", "design": {"channel": "4H-SiC", "host": "Sc", "guest": "Si", "share": 0.5, "nitrogen": 0.3}, "what": "one cell of amorphous Sc₀.₅Si₀.₅O₁.₀₇N₀.₄₆", "formula": "Sc23N21O49Si23", "method": "Quenched from the melt with the learned potential PET-MAD, which also gave the vibrations, and relaxed with its cell in r²SCAN (our DFT code). The gap with vibrations is from one snapshot, so its difference from the gap at rest is noisy. A gap is at Γ. It passes over one filled level for every 20 anions, and up to as many empty ones that are spread over fewer than ten atoms. The optical permittivity is from r²SCAN in VASP.", "check_against_measurements": {"summary": "Barriers for holes were compared with 18 photoemission values from three groups, mostly of simple oxides on GaN. A change of insulator within one group's values was 0.63 eV off, against 1.03 eV for predicting no change, but among the metal oxides alone it was hardly better than predicting no change. Barriers for electrons failed the same check (1.6 eV off, no better than no change), and oxynitrides, the interface's own dipole and the other properties are unchecked.", "properties": {"barrier for holes": {"bar": "missed, with an error in a change of 0.63 eV, where 0.5 was allowed and predicting no change gives 1.03", "least_change_taken_as_resolved": "0.65 eV"}}, "failed": {"barrier for electrons": "an error in a change of 1.63 eV, against a bar of 0.50 and 1.60 for predicting no change"}}, "known_limit": "Against 12 measured cases on GaN and SiC, ten of this method's conduction edges were within about 0.8 eV, as often high as low. MgO's was about 3 eV too low, and that of an oxide of Al and Ti 1.5 eV too high. So a change in the barrier for electrons between insulators was no better than predicting none.", "caveats": ["By our own rule, a cell is partly crystallised if its cations' strongest Bragg peak is over half a perfect crystal's. Glassy ones have 0.15 to 0.4 of it, and some lie between.", "The hybrid's gaps of these glasses can miss those of real films by about 2 eV either way. Silica's is 9.9 eV against a measured 8.9 (Afanas'ev and Stesmans, 2000), and MgO's barriers on GaN are 2.3 eV for holes and 0.1 for electrons, against a measured 1.2 and 2.8 (Supardan and colleagues, 2019)."], "quench_ps": 14.4, "partly_crystallised": false, "density_g_cm3": 3.115, "optical_permittivity_zz": 3.688, "gap_ev": {"r2scan": 3.761, "hse06": 4.771, "dielectric_dependent_pbe0": 5.731, "dielectric_dependent_pbe0_with_vibrations": 5.526}, "cations": {"Sc": {"anions_around": 5.739, "median_bond_angstrom": 2.156}, "Si": {"anions_around": 4.0, "median_bond_angstrom": 1.665}}, "largest_force_left_ev_angstrom": 0.042, "structure_from_learned_potential": {"lattice_angstrom": [[11.4, 0.0, 0.0], [0.0, 11.4, 0.0], [0.0, 0.0, 11.4]], "sites_fractional": [["O", 0.5192, 0.3027, 0.7135], ["N", 0.9156, 0.3112, 0.0159], ["O", 0.6835, 0.6454, 0.616], ["O", 0.3986, 0.7753, 0.1804], ["Sc", 0.6512, 0.6787, 0.4094], ["O", 0.7684, 0.4328, 0.5922], ["N", 0.38, 0.0414, 0.8811], ["Sc", 0.0311, 0.4843, 0.7075], ["Si", 0.2155, 0.3654, 0.9234], ["Sc", 0.4617, 0.5322, 0.9004], ["O", 0.9285, 0.8708, 0.8842], ["Sc", 0.6391, 0.7983, 0.0266], ["Si", 0.1919, 0.7648, 0.4164], ["N", 0.5208, 0.7924, 0.7238], ["Sc", 0.3717, 0.3959, 0.6763], ["O", 0.9294, 0.6825, 0.1906], ["Sc", 0.1272, 0.9882, 0.2065], ["Si", 0.3667, 0.7292, 0.0449], ["Sc", 0.4234, 0.2251, 0.8716], ["Sc", 0.9276, 0.7603, 0.5257], ["O", 0.6727, 0.8162, 0.2725], ["O", 0.8887, 0.9045, 0.411], ["O", 0.8904, 0.0708, 0.985], ["O", 0.2426, 0.7922, 0.5567], ["Si", 0.176, 0.8935, 0.6377], ["Si", 0.1535, 0.8386, 0.9193], ["O", 0.1583, 0.5414, 0.6094], ["N", 0.7807, 0.8951, 0.073], ["O", 0.2877, 0.8116, 0.964], ["O", 0.9555, 0.3192, 0.6457], ["O", 0.4059, 0.564, 0.7124], ["Sc", 0.9553, 0.5242, 0.3126], ["O", 0.7276, 0.4179, 0.1561], ["Si", 0.237, 0.504, 0.1438], ["Si", 0.8231, 0.3563, 0.6997], ["N", 0.911, 0.0973, 0.5567], ["Si", 0.614, 0.1944, 0.7176], ["Si", 0.6279, 0.6926, 0.7465], ["N", 0.2136, 0.3837, 0.0706], ["O", 0.2526, 0.6327, 0.4084], ["O", 0.4789, 0.674, 0.4607], ["N", 0.5898, 0.0798, 0.6273], ["O", 0.0949, 0.4513, 0.4014], ["N", 0.3625, 0.1893, 0.4924], ["O", 0.0561, 0.9086, 0.5565], ["Sc", 0.5337, 0.9653, 0.7928], ["Si", 0.2627, 0.1542, 0.5909], ["O", 0.9164, 0.6151, 0.6439], ["O", 0.1119, 0.5743, 0.1713], ["O", 0.695, 0.6264, 0.0633], ["N", 0.0891, 0.4094, 0.8596], ["Si", 0.8113, 0.8646, 0.7983], ["Si", 0.6159, 0.9155, 0.3618], ["Si", 0.016, 0.6426, 0.0811], ["Si", 0.8335, 0.316, 0.142], ["O", 0.5158, 0.2555, 0.3154], ["Si", 0.9561, 0.4247, 0.9305], ["N", 0.2487, 0.0162, 0.6458], ["O", 0.0511, 0.0596, 0.3566], ["N", 0.8588, 0.4423, 0.8126], ["O", 0.1564, 0.8358, 0.7714], ["Sc", 0.7768, 0.5832, 0.9098], ["Sc", 0.7034, 0.0661, 0.9938], ["O", 0.0841, 0.7401, 0.9984], ["Sc", 0.4074, 0.7058, 0.6167], ["O", 0.039, 0.1406, 0.7716], ["O", 0.6794, 0.0419, 0.3896], ["N", 0.4424, 0.187, 0.0607], ["N", 0.5824, 0.5751, 0.271], ["N", 0.7341, 0.745, 0.8419], ["N", 0.4745, 0.9518, 0.3385], ["O", 0.7318, 0.2053, 0.124], ["O", 0.2888, 0.2254, 0.7158], ["O", 0.8397, 0.8632, 0.6581], ["Sc", 0.023, 0.1777, 0.9665], ["Sc", 0.3614, 0.32, 0.3717], ["Sc", 0.8492, 0.8344, 0.2309], ["Si", 0.3653, 0.9026, 0.2549], ["N", 0.9385, 0.5572, 0.9938], ["O", 0.5352, 0.4513, 0.061], ["Sc", 0.4197, 0.6206, 0.3069], ["Si", 0.0057, 0.1799, 0.6381], ["O", 0.4854, 0.699, 0.9784], ["Sc", 0.2616, 0.2187, 0.1186], ["O", 0.7497, 0.239, 0.7141], ["Sc", 0.5135, 0.1165, 0.4423], ["O", 0.3176, 0.4364, 0.4995], ["O", 0.6138, 0.5637, 0.8177], ["O", 0.2304, 0.2506, 0.2867], ["Sc", 0.7408, 0.996, 0.5604], ["Si", 0.4294, 0.0389, 0.024], ["O", 0.7239, 0.9754, 0.8242], ["Sc", 0.5689, 0.2828, 0.152], ["O", 0.2093, 0.2149, 0.9354], ["N", 0.3467, 0.3969, 0.864], ["Si", 0.9799, 0.003, 0.4674], ["O", 0.6507, 0.8494, 0.4858], ["O", 0.5954, 0.1558, 0.8577], ["O", 0.1282, 0.9745, 0.9522], ["O", 0.3215, 0.4793, 0.2558], ["Si", 0.7992, 0.5696, 0.5721], ["O", 0.9916, 0.9113, 0.1339], ["O", 0.1249, 0.1991, 0.5544], ["O", 0.0942, 0.1472, 0.1396], ["Sc", 0.0597, 0.2464, 0.3181], ["Si", 0.9098, 0.9332, 0.0147], ["Sc", 0.2152, 0.0728, 0.8177], ["N", 0.827, 0.6162, 0.4332], ["N", 0.2331, 0.8658, 0.3164], ["O", 0.0567, 0.7244, 0.4159], ["Si", 0.1989, 0.5132, 0.4773], ["O", 0.3277, 0.9942, 0.1419], ["N", 0.5516, 0.9563, 0.0147], ["N", 0.9238, 0.3476, 0.2586], ["O", 0.3079, 0.6002, 0.0605], ["Si", 0.6318, 0.5262, 0.1429]]}, "structure_after_r2scan": {"lattice_angstrom": [[11.668, 0.025, -0.071], [0.025, 11.622, 0.096], [-0.071, 0.096, 10.844]], "sites_fractional": [["O", 0.5173, 0.3, 0.7092], ["N", 0.9148, 0.3112, 0.0157], ["O", 0.6854, 0.6441, 0.6132], ["O", 0.4022, 0.7734, 0.1829], ["Sc", 0.6436, 0.6852, 0.4153], ["O", 0.7763, 0.4392, 0.5733], ["N", 0.3845, 0.0435, 0.8775], ["Sc", 0.0315, 0.4773, 0.6856], ["Si", 0.2136, 0.3619, 0.9157], ["Sc", 0.4651, 0.5307, 0.9021], ["O", 0.9272, 0.8741, 0.8859], ["Sc", 0.6325, 0.8002, 0.0593], ["Si", 0.1906, 0.7675, 0.4126], ["N", 0.525, 0.7921, 0.726], ["Sc", 0.3733, 0.398, 0.6759], ["O", 0.9357, 0.6731, 0.1906], ["Sc", 0.1285, 0.979, 0.1869], ["Si", 0.3711, 0.7245, 0.0429], ["Sc", 0.4242, 0.2233, 0.8683], ["Sc", 0.9308, 0.7629, 0.529], ["O", 0.6601, 0.8154, 0.2628], ["O", 0.8839, 0.9041, 0.4066], ["O", 0.8926, 0.0691, 0.9943], ["O", 0.2419, 0.8001, 0.5565], ["Si", 0.1731, 0.8996, 0.6345], ["Si", 0.1573, 0.8363, 0.9252], ["O", 0.1716, 0.5575, 0.632], ["N", 0.7788, 0.8926, 0.0781], ["O", 0.2911, 0.806, 0.9595], ["O", 0.9494, 0.3132, 0.6355], ["O", 0.4143, 0.5628, 0.7155], ["Sc", 0.9489, 0.5165, 0.3144], ["O", 0.7359, 0.4206, 0.1671], ["Si", 0.2395, 0.5019, 0.1411], ["Si", 0.8222, 0.3579, 0.6886], ["N", 0.9113, 0.0969, 0.5452], ["Si", 0.6141, 0.1964, 0.715], ["Si", 0.631, 0.6936, 0.7495], ["N", 0.2129, 0.3833, 0.0686], ["O", 0.2503, 0.637, 0.4101], ["O", 0.4739, 0.6833, 0.4652], ["N", 0.5914, 0.0822, 0.6234], ["O", 0.0772, 0.4755, 0.4351], ["N", 0.3586, 0.1853, 0.4854], ["O", 0.051, 0.9091, 0.5586], ["Sc", 0.538, 0.9636, 0.7936], ["Si", 0.2561, 0.1569, 0.5845], ["O", 0.9183, 0.6147, 0.6405], ["O", 0.1195, 0.571, 0.1725], ["O", 0.6999, 0.6262, 0.0748], ["N", 0.0859, 0.399, 0.8484], ["Si", 0.8099, 0.8632, 0.7995], ["Si", 0.6109, 0.9174, 0.356], ["Si", 0.0224, 0.6368, 0.08], ["Si", 0.8339, 0.3149, 0.1474], ["O", 0.5148, 0.2632, 0.3206], ["Si", 0.9579, 0.4226, 0.9247], ["N", 0.2397, 0.0216, 0.6418], ["O", 0.0546, 0.0457, 0.3488], ["N", 0.8588, 0.4423, 0.805], ["O", 0.1532, 0.8427, 0.7732], ["Sc", 0.7804, 0.5834, 0.9145], ["Sc", 0.706, 0.0625, 0.9984], ["O", 0.0886, 0.737, 0.9997], ["Sc", 0.4025, 0.7101, 0.6261], ["O", 0.0389, 0.139, 0.7691], ["O", 0.673, 0.0416, 0.3768], ["N", 0.4411, 0.1864, 0.0659], ["N", 0.5786, 0.5722, 0.2803], ["N", 0.7405, 0.7425, 0.841], ["N", 0.4712, 0.9515, 0.34], ["O", 0.7319, 0.2098, 0.1258], ["O", 0.2844, 0.2275, 0.7123], ["O", 0.8387, 0.8658, 0.6532], ["Sc", 0.0181, 0.1814, 0.963], ["Sc", 0.3587, 0.3239, 0.3714], ["Sc", 0.8499, 0.8158, 0.2396], ["Si", 0.3645, 0.9004, 0.2548], ["N", 0.9473, 0.5535, 0.9882], ["O", 0.5448, 0.4489, 0.0637], ["Sc", 0.4184, 0.6181, 0.3101], ["Si", 0.0027, 0.179, 0.6291], ["O", 0.4904, 0.6969, 0.981], ["Sc", 0.2594, 0.2191, 0.1212], ["O", 0.7434, 0.247, 0.7022], ["Sc", 0.5098, 0.1172, 0.4391], ["O", 0.3045, 0.4369, 0.5017], ["O", 0.6178, 0.5666, 0.824], ["O", 0.2211, 0.2632, 0.2911], ["Sc", 0.7419, 0.9992, 0.5546], ["Si", 0.4335, 0.0407, 0.0285], ["O", 0.7237, 0.9726, 0.8228], ["Sc", 0.5707, 0.2823, 0.1517], ["O", 0.2075, 0.2142, 0.9341], ["N", 0.3471, 0.3932, 0.8642], ["Si", 0.9771, 0.9982, 0.4606], ["O", 0.6525, 0.8538, 0.4852], ["O", 0.5996, 0.1565, 0.8618], ["O", 0.1368, 0.967, 0.9714], ["O", 0.3234, 0.4793, 0.2589], ["Si", 0.8014, 0.5759, 0.565], ["O", 0.986, 0.8996, 0.1423], ["O", 0.1199, 0.202, 0.5416], ["O", 0.0973, 0.1451, 0.1391], ["Sc", 0.0589, 0.2264, 0.3173], ["Si", 0.9054, 0.932, 0.0209], ["Sc", 0.2173, 0.0716, 0.823], ["N", 0.8241, 0.6325, 0.4218], ["N", 0.2329, 0.8648, 0.3071], ["O", 0.058, 0.7346, 0.4146], ["Si", 0.1961, 0.5259, 0.4901], ["O", 0.3318, 0.9923, 0.1367], ["N", 0.5546, 0.9596, 0.0218], ["N", 0.9271, 0.34, 0.2683], ["O", 0.3139, 0.5971, 0.0564], ["Si", 0.6371, 0.5232, 0.152]]}, "run_times": ["r²SCAN and HSE06 on the channel's crystal in our DFT code (8 atoms): 8 s on 16 vCPUs (Intel Xeon).", "melt, quench and vibrations of the glass with PET-MAD, 6 runs (116 atoms): 2,148 to 4,333 s each on 4 vCPUs (AMD EPYC).", "r²SCAN relaxation of the glass in our DFT code, 6 runs (116 atoms): 137 to 401 s each on 16 vCPUs (AMD EPYC, Intel Xeon).", "levels of the glass in our DFT code, once with HSE06 and twice with dielectric-dependent PBE0, 6 runs (116 atoms): 233 to 393 s each on 16 vCPUs (AMD EPYC, Intel Xeon).", "melt and quench of the insulator on the channel with PET-MAD, 10 runs (289 atoms): 1,191 to 6,418 s each on 16 vCPUs (AMD EPYC, Intel Xeon).", "r²SCAN relaxation of the stack in our DFT code, 10 runs (385 atoms): 207 to 431 s each on 16 vCPUs (Intel Xeon)."]}